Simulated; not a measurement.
{"formula": "LiPrO2", "space_group": "P2_1/c", "property": "point defect", "of": {"defect": "interstitial Pr"}, "method": {"name": "r²SCAN supercell at one k-point, searched from several starting structures in PBEsol, corrected for its size, and set against HSE06's band edges, with the 4f electrons of Pr held in the core, as many as Pr³⁺ has", "program": "VASP 6.6.1, with our DFT code for the band edges and the permittivity, and pydefect 0.10.1 for the correction", "known_error": "This sort of defect wasn't checked systematically, but donors' levels deeper than 0.1 eV were 0.4 eV from measured ones on average, and anion vacancies' 0.6 eV; any level at which the 4f shell of Pr gains or loses an electron is missing, and so is any charge that needs one; formation energies were 0.5 eV off for Schottky and Frenkel pairs, nearly all in halides, and a like calculation of neutral oxygen vacancies was 0.8 eV off."}, "notes": ["Charges from +3 to +1 were calculated, in a supercell of 64 atoms whose images lie 9.5 Å apart. There, at one mean-value k-point, away from Γ, VASP relaxed six defect structures with PBEsol, and then, with r²SCAN, the best at each charge that the defect held. A relaxation stops, often at its first step in the second functional, once it is predicted to gain under 4 meV more in the first or 8 meV in the second, and that gain is counted. One that runs out of steps may have up to 50 meV left. The size correction (after Kumagai and Oba) uses a static permittivity of 15.1 to 19.5 by axis.", "The remaining notes are on the crystal's structure and ground state.", "Pr is calculated as trivalent, with its 4f electrons held in the core, so their moment and levels are left out. Its PAW file is pslibrary's, regenerated with an added f projector that was set by agreement with VASP.", "Pr's filled 4f level can really lie above the anions' bands, and narrow the gap greatly.", "The gap in r²SCAN is usually too narrow, unless a real 4f level lies inside it."], "caution": "Some of these results are doubtful; see the notes after them.", "values": {"stable_charges": null, "transition_levels": null, "formation_energy_with_fermi_level_at_valence_band_top_eV": null, "formation_energy_with_fermi_level_in_mid_gap_eV": null}, "structure": {"cell": {"a": 5.813, "b": 6.146, "c": 5.827, "beta": 102.26}, "sites": [["Li", "4e", 0.1638, 0.1418, 0.1888], ["Pr", "4e", 0.2989, 0.57, 0.1984], ["O", "4e", 0.0733, 0.6305, 0.7961], ["O", "4e", 0.4084, 0.2386, 0.9838]], "relaxed_in": "r²SCAN", "starting_structure": "a calculated one from the Materials Project"}, "ground_state": {"method": "r²SCAN", "program": "our DFT code", "energy_above_hull_meV_per_atom": 0, "magnetic_order_without_4f_moments": "none"}, "notes_on_the_results": {"notes": ["The band edges are HSE06's, by our DFT code, 5.0 eV apart. Aligned by the mean electrostatic potential, HSE06's valence-band top lies 0.74 eV below r²SCAN's, and its conduction-band bottom 0.22 eV above r²SCAN's, whose gap is 3.99 eV with the supercell's settings. The 4f electrons of Pr are held in the core, so any band edge, level or trapping that they would bring is left out. Unless it is said below, a deep level stays put while those edges move, so its depth changes by that edge's shift.", "The defect's levels aren't settled, since at a charge of +1 the whole cell rearranged. Started from the same rearrangement, the perfect supercell gains nothing that matters in PBEsol, so the rearrangement is the defect's own, and reaches too far for this cell.", "The study goes on without counting those runs of the defect, so none of the numbers below is settled. That leaves no calculated state at a charge of +1, though one there may be stable. It may lie far lower, so any formation energy below may be far too high, and any charge beyond those that were calculated is a guess. As the Fermi level rises through the gap, the defect's charge goes from +3 to +2, then +1, then 0. (+3/+2) lies 3.75 eV above the valence-band top and 1.20 eV below the conduction-band bottom. (+2/+1) isn't settled: at a charge of +1, a state that holds its electron may be missing. (+1/0) isn't settled: at a charge of +1, a state that holds its electron may be missing. It isn't known whether the defect can turn negative.", "At a charge of +3, it has 5 O at 2.19 to 2.47 Å, and one Li atom has moved 2.6 Å away from it. At a charge of +2, with one unpaired electron and 42% of the atoms' spin on one Pr, it has 5 O at 2.20 to 2.56 Å, and one Li atom has moved 2.6 Å away from it.", "Formation energy, not settled: −0.18 eV with the Fermi level in mid-gap (−7.62 eV at the valence-band top and 5.75 eV or less at the conduction-band bottom), under the conditions of growth that favour the defect most, with a chemical potential, counted from the element at 0 K, of −0.05 eV for Pr, in equilibrium with solid Li₂O from the Materials Project and solid LiPr₂O₃ from Alexandria. Under the conditions that favour it least, it costs 7.20 eV more. Where the energy is below zero, the defect would form until it had moved the Fermi level. The competing phases have Pr only as trivalent, so a real phase with another valence could raise the defect's least cost.", "At a charge of +2 the defect can capture a hole from the valence-band top, which frees 3.75 eV. Its luminescence isn't settled, since its levels aren't, so these numbers are only for information. The atoms then move, by 2.5 amu^½ Å in mass-weighted distance, and give 0.82 eV to phonons, so the emission peaks at 2.93 eV. Of that relaxation, 0.37 eV is the correction for the cell's size, mostly for the ions' polarisation beyond it. The motion and its forces are only those within the cell. By the forces that set off that motion, the phonons' mean energy is 52 meV, and so the Huang–Rhys factor is 16. That makes the band 0.48 eV wide at half its height in the cold, and 0.55 eV at 300 K. The two states' parabolas cross 2.6 eV up, which is the classical barrier to capture without light. Any error in HSE06's gap passes into these energies.", "At a charge of +1 at least one starting structure didn't settle, or rearranged the whole cell, and is left out.", "These further numbers aren't settled. A state at a charge of +1 isn't counted, since the whole cell rearranged. If it is counted, then by r²SCAN's own states, at +3, +2 and +1, (+2/+1) lies 0.85 eV below the conduction-band bottom.", "Each charge's spin was chosen at a k-point that splits degenerate levels, and in PBEsol unless another came close there, so a higher one may be the true one. Only its likeliest places were calculated, so a lower one may have been missed. At a charge of +3 and +2 it has pushed one Li so far that it may have taken that atom's site, and left that atom as the interstitial. The two may then cost less apart. Only the nearest neighbours are listed, so longer bonds may be left out.", "The remaining notes are on the crystal's structure and ground state.", "Learned potentials relaxed some other structures of this formula and put them higher, and DFT didn't calculate them, so one may still be lower."]}, "run_times": {"this_property": ["Our DFT code, r²SCAN single point (16 atoms, 48 k-points): 10 s on 4 vCPUs (AMD EPYC).", "Our DFT code, HSE06 single point with band energies (16 atoms, 30 k-points, bands at 3 k-points): 73 s on 16 vCPUs (AMD EPYC).", "Our DFT code, r²SCAN single point with band energies (16 atoms, 90 k-points, bands at 4 k-points): 12 s on 4 vCPUs (AMD EPYC).", "Our DFT code, r²SCAN DFPT Γ-point phonons, permittivity and Born charges with their ground state (16 atoms, 48 k-points, 4×4×4 k-mesh for the field's response in a reduced basis, 128-point k-mesh for the sum of the electric susceptibility): 4.5 min on 16 vCPUs (AMD EPYC).", "pydefect, finite-size charge corrections, 12 runs: 2 to 3 s each on 4 vCPUs, summing to 27 s.", "Its runs, timed or not, include those on the perfect crystal, and any on an element, but not those behind its hull of competing phases."]}}